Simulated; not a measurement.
{"formula": "Pb2As3O6Cl", "space_group": "Pnma", "property": "relaxed structure and formation energy", "method": {"name": "r²SCAN+rVV10", "program": "dft", "known_error": "On layered crystals in our tests, it missed measured formation enthalpies by 0.08 eV per atom and volumes by 1.9% on average. Its competing phases and elements may have used any of our builds. Put on one zero, their energies agreed within 0.13 meV per atom in nine of ten, but about one magnetic run in fifty ended in another state."}, "notes": ["A learned potential took the relaxation's first steps, and DFT finished it. No distortion of lower symmetry was looked for, except any that an order of spins or orbitals brings, so the crystal may be unstable against one.", "The values with spin–orbit coupling rest on a further run, with no atom moved. All the others leave it out. In our tests on four compounds of Pb, formation energies lay 0.12 eV per atom below measured enthalpies on average without the coupling, and 0.03 below with it.", "The hull is built from a list of measured and predicted phases of these elements, in the same method. Most of those were relaxed by a learned potential and then loosely by DFT, which in a few left the potential's cell as it was.", "Without spin–orbit coupling, which lowers free atoms of Tl, Pb, Bi and Po, the cohesive energy is too high.", "A label such as Pb1 counts that element's sites, in the structure's order.", "Our list of phases has no other structure of this formula, so none was compared.", "The gap in r²SCAN+rVV10 is typically 20 to 30% too narrow, by our tests.", "With spin–orbit coupling a gap in r²SCAN+rVV10 is usually too narrow, so it needn't be nearer the real one than the gap without."], "caution": "Some of these results are doubtful; see the notes after them.", "values": {"formation_energy_eV_per_atom": -1.4, "energy_above_hull_meV_per_atom": 0, "cohesive_energy_eV_per_atom": 4.22, "band_gap_eV": 3.81, "gap_is_direct": false, "least_direct_gap_eV": 3.85, "density_g_per_cm3": 6.08, "volume_Å3_per_atom": 17.53, "magnetic_order": "none", "formation_energy_with_spin_orbit_eV_per_atom": -1.346, "band_gap_with_spin_orbit_eV": 3.51, "least_direct_gap_with_spin_orbit_eV": 3.54, "dimensions_of_bonding": 2, "is_polar": false, "nearest_neighbours_Å": {"As–O": 1.74, "Pb–O": 2.31, "Pb–Cl": 3.07}, "neighbours": {"Pb1": "8 O at 2.49 to 2.85 Å and 1 Cl at 3.07 Å", "Pb2": "3 O (1 at 2.31 and 2 at 2.34 Å) and 3 Cl (2 at 3.49 and 1 at 3.62 Å) [distorted PbO₃ trigonal pyramid; 2 more O at 3.04 Å]", "As1, As2 and As3": "3 O at 1.74 to 1.86 Å [AsO₃ trigonal pyramid]", "O1": "2 As at 1.77 and 1.86 Å (123° apart)", "O2": "1 As at 1.74 Å and 3 Pb (1 at 2.31 and 2 at 2.83 Å)", "O3": "1 As at 1.76 Å and 3 Pb (1 at 2.34, 1 at 2.49 and 1 at 2.66 Å)", "O4": "2 As at 1.81 and 1.85 Å (120° apart) and 1 Pb at 2.85 Å", "Cl": "4 Pb (1 at 3.07, 2 at 3.49 and 1 at 3.62 Å)"}, "shortest_distances_of_other_pairs_Å": {"Pb–As": 3.47, "Pb–Pb": 3.86}, "lowest_mixture_of_other_formulas": [{"formula": "PbAs2O4", "space_group": "P2_1/c", "share_of_atoms": 0.583, "formation_energy_eV_per_atom": -1.372, "structure_is_from": "the Materials Project"}, {"formula": "PbAsO2Cl", "space_group": "P2_12_12_1", "share_of_atoms": 0.417, "formation_energy_eV_per_atom": -1.416, "structure_is_from": "the Materials Project"}], "energy_above_that_mixture_meV_per_atom": -10}, "measured": ["Measured at an unlisted temperature: a = 19.510 Å, b = 5.368 Å and c = 8.189 Å (Pertlik, Zeitschrift für Kristallographie 184, 191, 1988; COD 8104332). The relaxed volume is 1.9% smaller. In the measured cell, the relaxed fractional coordinates put every atom within 0.09 Å of its measured place.", "Measured: volume 17.87 Å³/atom (diffraction)."], "structure": {"cell": {"a": 19.363, "b": 5.364, "c": 8.104}, "sites": [["Pb", "4c", 0.0583, 0.25, 0.1083], ["Pb", "4c", 0.358, 0.25, 0.3295], ["As", "4c", 0.0425, 0.25, 0.6769], ["As", "4c", 0.1794, 0.25, 0.4573], ["As", "4c", 0.3317, 0.25, 0.7527], ["O", "4c", 0.138, 0.25, 0.6526], ["O", "4c", 0.3952, 0.25, 0.6], ["O", "8d", 0.0448, 0.0081, 0.8233], ["O", "8d", 0.127, 0.0018, 0.3724], ["Cl", "4c", 0.2147, 0.25, 0.0431]], "relaxed_in": "r²SCAN+rVV10", "before_relaxation": {"source": "a measured one from the Crystallography Open Database", "space_group": "Pnma", "cell": {"a": 19.51, "b": 5.368, "c": 8.189}, "sites": [["Pb", "4c", 0.0577, 0.25, 0.1125], ["Pb", "4c", 0.3576, 0.25, 0.34], ["As", "4c", 0.0434, 0.25, 0.684], ["As", "4c", 0.1785, 0.25, 0.4614], ["As", "4c", 0.3325, 0.25, 0.7587], ["O", "4c", 0.1386, 0.25, 0.6557], ["O", "4c", 0.3963, 0.25, 0.6096], ["O", "8d", 0.0456, 0.0057, 0.8271], ["O", "8d", 0.127, 0.0014, 0.3767], ["Cl", "4c", 0.2142, 0.25, 0.0482]]}}, "notes_on_the_results": {"notes": ["Through its 8 O and 1 Cl, Pb1 shares faces with 2 Pb, edges with 3 Pb and 4 As, and corners with 3 Pb and 2 As. Through its 3 O and 3 Cl, Pb2 shares faces with 2 Pb, an edge with 1 Pb, and corners with 7 Pb (Pb–Cl–Pb 100 to 130°) and 3 As. Through its 3 O, As1 shares an edge with 1 Pb, and corners with 4 Pb and 1 As (As–O–As 123°). Through its 3 O, As2 shares an edge with 1 Pb, and corners with 3 As (As–O–As 120 to 123°). Through its 3 O, As3 shares edges with 2 Pb, and corners with 1 Pb and 2 As (As–O–As 120°).", "The strongest bonds, judged by their lengths, form layers, and the shortest contact between those is As–Cl at 3.27 Å.", "The formation energy is relative to fcc Pb, grey As, O₂ molecules and Cl₂ molecules.", "The relaxed crystal is itself among the listed phases, one from the Materials Project, and the Materials Project or the COD lists a sample in its space group.", "No moments survive from a start with parallel spins.", "The band gap is indirect, from a point near k = (0, 0, 0.17) to a point near k = (0, 0, 0.37). At their nearest, the two edges' k-points lie 0.16 Å⁻¹ apart. The least direct gap lies at a point near k = (0, 0, 0.29). Here k is in the reciprocal axes of the conventional cell.", "Its band edges weren't searched for again with spin–orbit coupling, so its gap with that may be too wide."]}, "run_times": {"relaxation_and_ground_state": ["The learned potential PET-MAD, first guess at the structure, which DFT may not use (48 atoms): 22 s on 4 vCPUs (AMD EPYC).", "r²SCAN+rVV10 single point (48 atoms, 12 k-points, spin-polarised): 22 s on 16 vCPUs (AMD EPYC).", "r²SCAN+rVV10 single point (48 atoms, 8 k-points): 21 s on 4 vCPUs (AMD EPYC).", "r²SCAN+rVV10 relaxation, 2 runs (48 atoms): 23 s (48 k-points, 2 steps) and 35 s (12 k-points, 10 steps) on 16 vCPUs (AMD EPYC).", "r²SCAN+rVV10 single point with band energies, 3 runs (48 atoms, 12 k-points): from 20 s (bands at 17 k-points) to 37 s (bands at 33 k-points) on 16 vCPUs (AMD EPYC), summing to 90 s.", "r²SCAN+rVV10+SOC single point with band energies (48 atoms, 8 k-points, bands at 16 k-points): 62 s on 16 vCPUs (AMD EPYC).", "Together these used 65 vCPU-minutes."]}}